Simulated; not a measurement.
{"formula": "Pb2O3", "space_group": "R-3", "property": "spin–orbit splittings at the band edges", "method": {"name": "r²SCAN with spin–orbit coupling", "program": "dft", "known_error": "In our tests on 11 semiconductors with no atom heavier than tellurium, r²SCAN's split-off energies were typically 5% under the measured ones (in Carrier and Wei, arXiv:cond-mat/0403409), while its gaps are usually too narrow, and its spin splittings have had only one test against measurement (Sakano et al., arXiv:1205.3005)."}, "notes": ["The bands, and so the gap, were made self-consistent with spin–orbit coupling, with no atom moved.", "The crystal has an inversion, which with time reversal keeps every level twofold, so no band's spins are split.", "Coordinates of k are in the reciprocal axes of the conventional cell.", "The remaining notes are on the crystal's structure and ground state.", "The gap in r²SCAN is typically 20 to 30% too narrow, by our tests."], "caution": "The crystal's structure or ground state is in some doubt; see the notes after the results.", "structure": {"cell": {"a": 5.693, "c": 19.052}, "sites": [["Pb", "6c", 0, 0, 0.1173], ["Pb", "6c", 0, 0, 0.3356], ["O", "18f", 0.0042, 0.3578, 0.938]], "relaxed_in": "r²SCAN", "starting_structure": "a calculated one from the Open Quantum Materials Database"}, "values": {"r²SCAN_gap_without_the_coupling_eV": 2.04, "r²SCAN_gap_with_the_coupling_eV": 1.98, "valence_top_at": "near k = (0.6, −0.35, 0.96)", "conduction_bottom_at": "zone-boundary point k = (0, 0, 1.5)", "valence_spin_splitting_meV": 0, "valence_spin_splitting_coefficient_α_eV_Å": 0, "conduction_spin_splitting_meV": 0, "conduction_spin_splitting_coefficient_α_eV_Å": 0}, "ground_state": {"method": "r²SCAN", "program": "dft", "energy_above_hull_meV_per_atom": 30, "magnetic_order": "none"}, "notes_on_the_results": {"notes": ["Without the coupling, neither edge is a threefold level that lies clear of the other bands, so no split-off energy is given.", "The remaining notes are on the crystal's structure and ground state.", "Another structure of this formula, one from the Materials Project in space group P2_1/c, lies 21 meV per atom below the crystal."]}, "run_times": {"this_property": ["r²SCAN+SOC single point with band energies (10 atoms, 4×4×4 k-mesh, with a search for the band edges over many further k-points): 8 s on 16 vCPUs (AMD EPYC)."]}}